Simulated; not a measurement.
{"formula": "Sn2Se3S", "space_group": "Pm", "property": "lattice thermal conductivity", "of": {"temperature_K": 600}, "method": {"name": "the phonons' Boltzmann equation with three-phonon, four-phonon and isotope scattering, and wave-like tunnelling between branches, on forces from r²SCAN+rVV10", "program": "The DFT code, phono3py 4.13 and FourPhonon 1.3, with our own scripts for the force constants", "known_error": "In our test of r²SCAN+rVV10 near 300 K on 14 crystals of layers or chains, and none of molecules, it was typically a factor of 1.4 from the measured value, and mostly too high."}, "notes": ["Se and S are ordered here on sites with like surroundings, over which a real sample may mix them at random. The conductivity is the ordered model's. Scattering by disorder is left out, so the disordered alloy's may be several times lower, above all where it mixes unlike masses.", "The conductivity is a mean over directions, for the perfect lattice as it is at 0 K, whether or not that survives to this temperature.", "The force constants were fitted to the forces in 244 randomly displaced supercells, with Born charges found by perturbation theory with r²SCAN.", "Across weak bonds the value is the least sure: in three layered crystals, other random supercells moved it by 11 to 24%, and the ratio of the best direction to the worst by up to 37%.", "The strongest bonds set the cubic forces' share, which says little of a loosely held atom.", "The carriers' medians are weighted by the heat that each mode carries, and that of the free path needn't be the product of the other two. These medians follow whichever modes still carry the heat, so more scattering can raise them.", "The carriers' speed along a direction is only its part that way, and the figures that name no direction are of the mean.", "Branches are counted from the lowest at each wavevector.", "The phonons' mesh has 2,057 wavevectors, and a listed mode's share of the heat is that of all its equivalent wavevectors together. The modes nearest Γ also stand for the longer waves that the mesh misses, so their shares, and those of the lowest frequencies, depend on the mesh.", "Tunnelling between branches is in the conductivity, and is left out of the shares of the heat and of the medians.", "An element's sites are numbered in the order in which the structure lists them.", "Wavevectors q are in the reciprocal axes of the conventional cell.", "The values leave out spin–orbit coupling."], "caution": "The crystal's structure or ground state is in some doubt; see the notes after the results.", "values": {"conductivity_W_per_m_K": 3.2, "conductivity_by_axis_W_per_m_K": {"a": 0.71, "b": 4.5, "c": 4.5}, "isotopically_pure_conductivity_W_per_m_K": 3.2, "conductivity_in_100_nm_grains_W_per_m_K": 2.4, "conductivity_by_axis_within_one_100_nm_grain_W_per_m_K": {"a": 0.41, "b": 3.5, "c": 3.3}, "frequency_below_which_heat_is_carried_in_100_nm_grains_cm-1": {"50%": 61, "90%": 110}, "percent_of_heat_by_the_lowest_three_branches_in_100_nm_grains": 59, "lattice_thermal_diffusivity_mm2_per_s": 2.0, "isochoric_heat_capacity_MJ_per_m3_K": 1.6, "heat_carriers": {"median_free_path_nm": 18, "median_speed_km_per_s": 2.4, "median_lifetime_ps": 6.3, "percent_of_heat_capacity_that_carries_half_the_heat": 2.2}, "heat_carriers_along_the_best_direction": {"median_speed_km_per_s": 2.2, "median_lifetime_ps": 5.3, "percent_of_heat_capacity_that_carries_half_the_heat": 1.5}, "heat_carriers_along_the_worst_direction": {"median_speed_km_per_s": 1.3, "median_lifetime_ps": 35, "percent_of_heat_capacity_that_carries_half_the_heat": 0.09}, "frequency_below_which_heat_is_carried_cm-1": {"50%": 48, "90%": 104}, "percent_of_heat_by_frequency_cm-1": {"0 to 20": 12, "20 to 40": 31, "40 to 60": 17, "60 to 80": 14, "80 to 100": 15, "100 to 120": 7, "over 120": 5}, "percent_of_heat_by_branch": {"1": 14, "2": 19, "3": 33, "4": 18, "5": 9, "6": 2, "7 to 18": 4}, "modes_that_carry_the_most_heat": [{"branch": 3, "at": "q = (1/11, 0, −1/11)", "equivalent_wavevectors": 2, "frequency_cm-1": 22, "speed_km_per_s": 4.3, "lifetime_ps": 71, "percent_of_heat": 1.9}, {"branch": 3, "at": "q = (1/11, 1/17, 0)", "equivalent_wavevectors": 4, "frequency_cm-1": 25, "speed_km_per_s": 4.2, "lifetime_ps": 34, "percent_of_heat": 1.8}, {"branch": 3, "at": "q = (0, 0, 1/11)", "equivalent_wavevectors": 2, "frequency_cm-1": 22, "speed_km_per_s": 4.6, "lifetime_ps": 54, "percent_of_heat": 1.7}, {"branch": 3, "at": "q = (1/11, 1/17, 1/11)", "equivalent_wavevectors": 4, "frequency_cm-1": 33, "speed_km_per_s": 4.4, "lifetime_ps": 35, "percent_of_heat": 1.7}, {"branch": 3, "at": "q = (1/11, 0, 0)", "equivalent_wavevectors": 2, "frequency_cm-1": 11, "speed_km_per_s": 2.1, "lifetime_ps": 220, "percent_of_heat": 1.6}, {"branch": 3, "at": "q = (0, 1/17, 1/11)", "equivalent_wavevectors": 4, "frequency_cm-1": 32, "speed_km_per_s": 4.5, "lifetime_ps": 28, "percent_of_heat": 1.6}, {"branch": 3, "at": "q = (0, 1/17, 0)", "equivalent_wavevectors": 2, "frequency_cm-1": 24, "speed_km_per_s": 4.5, "lifetime_ps": 41, "percent_of_heat": 1.4}, {"branch": 3, "at": "q = (1/11, 1/17, −1/11)", "equivalent_wavevectors": 4, "frequency_cm-1": 33, "speed_km_per_s": 4.4, "lifetime_ps": 20, "percent_of_heat": 0.9}], "heat_capacity_weighted_anharmonic_linewidth_percent_of_frequency": 4.0, "cubic_forces_at_classical_thermal_displacements_percent_of_harmonic": 23, "four_phonon_percent_of_heat_carrying_phonons_scattering": 9, "tunnelling_percent_of_conductivity": 5}, "structure": {"cell": {"a": 6.179, "b": 3.786, "c": 6.551, "beta": 89.97}, "sites": [["Sn", "1a", 0, 0, 0], ["Sn", "1b", 0.0035, 0.5, 0.4957], ["Se", "1a", 0.2595, 0, 0.3298], ["Se", "1a", 0.7449, 0, 0.6635], ["Se", "1b", 0.2568, 0.5, 0.8321], ["S", "1b", 0.7692, 0.5, 0.1662]], "relaxed_in": "r²SCAN+rVV10", "starting_structure": "a calculated one from the Open Quantum Materials Database"}, "ground_state": {"method": "r²SCAN+rVV10", "program": "dft", "energy_above_hull_meV_per_atom": 6, "magnetic_order": "none"}, "notes_on_the_results": {"notes": ["The conductivity would be 11% higher without four-phonon scattering, and 4% lower in the relaxation-time approximation.", "Our own correction for the longest sound waves, which phono3py's mesh samples poorly, gives 7% of the conductivity.", "The grains' walls are taken to scatter every phonon. The conductivity in grains includes 0.15 W/(m K) of tunnelling, which was calculated again with the walls' scattering added to the modes' widths. The values by axis within one grain include tunnelling.", "Tunnelling isn't calculated again for the mean values without four-phonon scattering and with one isotope of each element, but is held at 0.15 W/(m K).", "By the fitted force constants, the lowest optical mode at Γ is 66 cm⁻¹, with 69% of its kinetic energy on Sn (36% on Sn1 and 33% on Sn2) and 28% on Se (11% on Se3); and the lowest mode of the waves that double the cell, at q = (1/2, 0, 0), is 23 cm⁻¹, moving the atoms mostly along b, with 51% of its kinetic energy on Sn (26% on Sn2 and 24% on Sn1) and 43% on Se (16% on Se1 and 14% on Se2). Under 40 cm⁻¹ the fit can be off by tens of cm⁻¹, and can hide a weak instability. A mode can be low because its atoms are heavy, so these shares needn't show which atom is held most loosely.", "A separate calculation of its harmonic spectrum, by frozen waves, found no imaginary mode at its own wavevectors.", "The remaining notes are on the crystal's structure and ground state.", "At its size, the gap in r²SCAN+rVV10 is typically 20 to 40% too narrow, by our tests, and can be under half the real one."]}, "run_times": {"this_property": ["Drawing of randomly displaced supercells: 2 s on 4 vCPUs (AMD EPYC).", "r²SCAN+rVV10 single point, 122 runs: from 6 s (30 atoms, 2×2×2 k-mesh) to 19 s (30 atoms, 3×3×3 k-mesh) on 16 vCPUs (AMD EPYC), summing to 21 min.", "r²SCAN+rVV10 single point, 126 runs: from 13 s (18 atoms, 15 k-points) to 32 s (24 atoms, 12 k-points) on 4 vCPUs (AMD EPYC), summing to 42 min.", "r²SCAN DFPT permittivity and Born charges with their ground state (6 atoms, 144 k-points, further k-points of its own for the field's response): 33 s on 16 vCPUs (AMD EPYC).", "phono3py and FourPhonon, phonon Boltzmann transport with three-phonon scattering and randomly sampled four-phonon processes, after a fit of force constants to given forces (6 atoms, 2,057 three-phonon q-points): 5.6 min on 16 vCPUs (AMD EPYC).", "Together these used 10 vCPU-hours."]}}